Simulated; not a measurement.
{"title": "A matched pair for the selective deposition of P-doped Si: PCl₃, with no inhibitor, on H-terminated Si(110) and on SiO₂", "precursor": "PCl₃ [phosphorus trichloride]", "series": ["Selective deposition: PCl₃ [phosphorus trichloride], with no inhibitor, on two surfaces. The first is each member in turn, and the second is amorphous SiO₂ with 4.1 OH per nm²", "Selective deposition: each precursor, with no inhibitor, on two surfaces. The first is Si(110), with one H on each top Si atom, and the second is amorphous SiO₂ with 4.1 OH per nm²"], "method": "Plane-wave PAW DFT, on periodic slabs. Learned potentials quenched any glass and proposed the poses and paths, and r²SCAN+rVV10 refined the lowest, so it gives the structures, bond lengths and charges. The other functionals' energies are single points on those structures, with hybrids only where the slab has a gap. A lower pose or path may exist, and only a few sorts of first reaction were searched.", "known_errors": "Such calculations failed our test of whether they predict a measured selectivity. A kinetic rule, which we fixed beforehand, turned their energies into a call of growth on one surface, on the other, or with no selectivity. It was right for 22 of 50 published cases (44%), where always saying “no selectivity” is right for 25. Of the 25 selective cases it got 6 and had 3 backwards, and it called 9 of the other 25 selective. Where all the functionals agreed it was right for 19 of 38. On 24 further cases it got 11, as does that same guess. This tests the slabs, the energies and that rule together, and says nothing of any one energy's accuracy. The simpler comparisons of rates that are given here weren't tested themselves, and neither they nor the methods' agreement should be read as a forecast of whether or where a film grows. Each surface is one small, ideal patch, which is taken to stay as it is. A rate is that of the most reactive site that was found, however scarce, so a face with few such sites can seem as reactive as one with many. Steps, grain boundaries, dirt, later reactions, the precursor's decomposition in the gas and the growth of nuclei are left out, so a ratio of first steps' rates isn't a film's selectivity. This method's transition states missed our check against measurements: r²SCAN+rVV10 put 18 of 19, mostly of small molecules on silicon and metals, lower against the gas than experiments do, and was off by 0.38 eV on average (76% of their mean size, or 3.7 decades in a rate at 250 °C), and rev-vdW-DF2 by 0.30 eV (59%). A second check judged r²SCAN+rVV10's mean errors by pass marks that we fixed beforehand. Its measurements are mostly of small molecules, and its desorptions mostly of weakly bound ones, near 200 K. The 55 free-energy barriers to desorption from metals were 22% off, mostly too high, which passes, but is no better than guessing one value for all (rev-vdW-DF2 was 30% off, mostly too low, and misses). Without Au and Ag r²SCAN+rVV10's error is 32%, which would miss. The 31 on bare oxides and graphite were 18% off, which passes (rev-vdW-DF2 was 29% off, and misses). The 20 prefactors of desorption were 1.5 decades off, mostly too high, which only just passes, but is no better than guessing one value for all. The 16 free-energy barriers to a first reaction on metals were 26% off, mostly too low, which misses (rev-vdW-DF2 was 26% off, mostly too low, and misses). The 14 free-energy barriers to a layer's decomposition on metals were 51% off, mostly too high, which misses, and is no better than guessing one value for all (rev-vdW-DF2 was 50% off, and misses). The worst was four times too high, in a perfect layer that left its fragments no free site, and 3 more layers gave no value. The 10 chances that a precursor reacts at a collision were 4.2 decades off, too high in 8, which misses, and is no better than guessing one value for all (rev-vdW-DF2 was 4.0 decades off, too high in 8, and misses). About half of those references are our estimates from the dose that saturates a face, whereas the calculation is for its best site. The 12 chances that H₂ or CH₄ reacts at a collision with a metal were 1.6 decades off, too high in 12, which passes (rev-vdW-DF2 was 1.0 decades off, too high in 10, and passes). The 43 full layers' densities were 27% off, which misses. On metals the outcome was right for 42 of 43 molecules that react on heating, and 18 of 27 that leave whole, which misses. Another 5 of its slowest cases hadn't ended. No rate was checked for a precursor of Mo, Ru or Hf, on a native oxide, or for any precursor on a layer. The SiO₂ slab isn't in its lowest form. The values here count from the slab as it was prepared, unless they say otherwise.", "definitions": "Energies are electronic ones, in eV, with no zero-point term. A binding energy, a top and a reaction energy count from the surface and the molecule apart, and are negative where they lie lower. A reaction's top is its highest saddle, or what stands in for one, and its products may lie higher still. Its barrier is that top above the whole molecule's bound state, as it's given. No barrier was searched between that state and the gas or a path's start, so the desorption barrier is taken as the binding's size. A reaction's values are those of the site where its path was followed, and its product may lie lower at another. A table of the fastest reaction's rates takes each method's own fastest at each temperature. A star marks what is bound to the surface, and ·H a molecule or ligand that has taken up a hydrogen.", "rates": {"about": "Rates are by transition-state theory, from each named method's energies on r²SCAN+rVV10's structures, with a value for each temperature. The spread is the range of the methods' logarithms. rev-vdW-DF2 and optB88-vdW are close kin, so their agreement shows little. Gases are ideal, with their translation, rigid rotation, symmetry number and spin. Calculated vibrations are r²SCAN+rVV10's harmonic ones, of the whole molecule and of the surface's light atoms that it engages. A small imaginary one counts as real, and any under 50 cm⁻¹ is raised to that. Estimated vibrations come from a rule of ours, which turns a gas's rigid motions into soft vibrations and is fitted to calculated ones, so their prefactors are only typical ones. On 919 calculated states, most of them outside that fit, it misses the free energy's thermal part by 12% on average (about 13-fold in a rate at 280 °C), and by far more with bulky ligands, so it's shifted to match a like calculated state where there is one. Every site is taken to cover 0.2 nm², to match the calculated one, to ignore its neighbours and to trap each molecule that strikes it while it's empty. Desorption follows from that by detailed balance. “At once” marks a constant over kT/h, about 10¹³ s⁻¹, where this theory fails and no spread is given. A reaction's rate is how fast an unreacted site is converted for good, if that were its only reaction. A product can fall back until its by-product leaves, or until a further step uses it up, which is assumed to take a second. Only the time that a site spends unreacted is counted, so a rate can exceed that step's. The rate includes the wait for a molecule, so it can't exceed the collisions, and methods that all reach that limit may still differ on the barrier. Tunnelling, other conformers and a weakly bound molecule's free gliding are left out, so the spread isn't the whole error. These are single steps on an ideal face, and not rates of growth.", "celsius": [400, 500, 600], "pressures_Pa": {"precursor": 10}}, "surfaces": {"H-terminated Si(110)": {"is": "Si(110), with one H on each top Si atom", "slab's_band_edges_from_the_vacuum_eV": {"r²SCAN+rVV10": {"highest_filled": -5.3, "lowest_empty": -3.23}, "HSE06-D3(BJ)": {"highest_filled": -5.52, "lowest_empty": -3.02}}}, "SiO₂": {"is": "amorphous SiO₂ with 4.1 OH per nm²", "note": "This is one patch of 1.5 nm² of one glass, whose sites differ from each other and from other patches'. It has strained small rings, and hollows about 5 Å deep.", "slab's_band_edges_from_the_vacuum_eV": {"r²SCAN+rVV10": {"highest_filled": -8.15, "lowest_empty": -1.93}, "HSE06-D3(BJ)": {"highest_filled": -9.09, "lowest_empty": -1.75}}}}, "precursor_on_the_clean_surfaces": {"H-terminated Si(110)": {"cell": "1.25 nm², 84 atoms before the gas, 2×2 k-points and 510 eV", "whole_molecule": {"held_by": "no bond or hydrogen bond, going by distances", "shortest_distances_Å": {"its P to the face's Si": 3.51}, "binding_energy_eV": {"r²SCAN+rVV10": -0.3, "rev-vdW-DF2": -0.3, "optB88-vdW": -0.4, "HSE06-D3(BJ)": -0.42, "ωB97M-V": -0.36, "spread": "0.12 eV (40%)"}, "vibrations": "calculated", "desorption": {"log10_rate_constant_per_second": {"r²SCAN+rVV10": ["at once", "at once", "at once"], "rev-vdW-DF2": ["at once", "at once", "at once"], "optB88-vdW": ["at once", "at once", "at once"], "HSE06-D3(BJ)": ["at once", "at once", "at once"], "ωB97M-V": ["at once", "at once", "at once"]}}}, "fastest_reaction_by_r²SCAN+rVV10_at_500_C": {"equation": "Si–H* + PCl₃ → Si–PCl₂* + HCl", "sort": "exchange of its Cl with the face's Si–H", "lengths_at_its_top_Å": {"Si–H, parting": 1.64, "P–Cl, parting": 2.64, "H–Cl, forming": 1.9, "P–Si, forming": 2.6}, "barrier_eV": {"r²SCAN+rVV10": 2.04, "rev-vdW-DF2": 1.82, "optB88-vdW": 1.86, "HSE06-D3(BJ)": 2.16, "spread": "0.34 eV (17%)"}, "top_eV": {"r²SCAN+rVV10": 1.74, "rev-vdW-DF2": 1.52, "optB88-vdW": 1.46, "HSE06-D3(BJ)": 1.75, "spread": "0.29 eV (17%)"}, "reaction_energy_with_the_by_product_in_the_gas_eV": {"r²SCAN+rVV10": 0.0, "rev-vdW-DF2": -0.01, "optB88-vdW": -0.05, "HSE06-D3(BJ)": -0.24, "spread": "0.24 eV"}, "desorption_barrier_of_the_by_product_eV": {"r²SCAN+rVV10": 0.26, "rev-vdW-DF2": 0.23, "optB88-vdW": 0.27, "HSE06-D3(BJ)": 0.27, "spread": "0.04 eV (15%)"}, "vibrations": "calculated and estimated", "log10_prefactor_per_second_at_500_C": 12.7}, "log10_rate_of_the_fastest_reaction_per_site_per_second": {"r²SCAN+rVV10": [-12.1, -10.5, -9.1], "rev-vdW-DF2": [-10.6, -9.1, -7.9], "optB88-vdW": [-10.2, -8.7, -7.5], "HSE06-D3(BJ)": [-11.1, -9.5, -8.4], "spread": [1.9, 1.8, 1.6]}, "other_reactions": [{"equation": "Si–H* + PCl₃ → Si–Cl* + PHCl₂", "r²SCAN+rVV10": {"top_eV": 1.61, "reaction_energy_with_the_by_product_in_the_gas_eV": -0.57}}, {"equation": "PCl₃ → PCl₂* + Cl*, opening one of the face's Si–Si bonds", "doubts": ["Some of these results are doubtful; see the notes after them."], "r²SCAN+rVV10": {"top_eV": 1.96, "reaction_energy_eV": 0.18}, "notes_on_the_results": {"doubts": ["At 500 °C its product mostly falls back.", "Its reaction energy is that of a lower form of the product, to which no way was calculated."]}}]}, "SiO₂": {"cell": "1.45 nm², 101 atoms before the gas, 1×1 k-points and 540 eV", "whole_molecule": {"held_by": "no bond or hydrogen bond, going by distances", "shortest_distances_Å": {"its Cl to the face's H": 2.61}, "bader_charge_of_the_bound_molecule_e": 0.02, "binding_energy_eV": {"r²SCAN+rVV10": -0.63, "rev-vdW-DF2": -0.58, "optB88-vdW": -0.82, "HSE06-D3(BJ)": -0.75, "ωB97M-V": -0.67, "spread": "0.24 eV (38%)"}, "vibrations": "calculated", "desorption": {"log10_prefactor_per_second_at_500_C": 15.5, "log10_rate_constant_per_second": {"r²SCAN+rVV10": [12.0, 12.5, 12.8], "rev-vdW-DF2": [12.4, 12.8, 13.1], "optB88-vdW": [10.6, 11.2, 11.7], "HSE06-D3(BJ)": [11.1, 11.7, 12.1], "ωB97M-V": [11.7, 12.2, 12.6], "spread": [1.8, 1.6, 1.4]}}}, "fastest_reaction_by_r²SCAN+rVV10_at_500_C": {"equation": "O–H* + PCl₃ → O–PCl₂* + HCl", "sort": "exchange of its Cl with the face's O–H", "lengths_at_its_top_Å": {"O–H, parting": 0.97, "P–Cl, parting": 2.37, "H–Cl, forming": 2.66, "P–O, forming": 2.47}, "barrier_eV": {"r²SCAN+rVV10": 1.42, "rev-vdW-DF2": 1.31, "optB88-vdW": 1.42, "HSE06-D3(BJ)": 1.64, "ωB97M-V": 1.61, "spread": "0.33 eV (23%)"}, "top_eV": {"r²SCAN+rVV10": 0.79, "rev-vdW-DF2": 0.73, "optB88-vdW": 0.6, "HSE06-D3(BJ)": 0.89, "ωB97M-V": 0.94, "spread": "0.34 eV (43%)"}, "reaction_energy_with_the_by_product_in_the_gas_eV": {"r²SCAN+rVV10": -0.09, "rev-vdW-DF2": -0.04, "optB88-vdW": -0.13, "HSE06-D3(BJ)": -0.13, "ωB97M-V": -0.2, "spread": "0.16 eV"}, "desorption_barrier_of_the_by_product_eV": {"r²SCAN+rVV10": 0.39, "rev-vdW-DF2": 0.32, "optB88-vdW": 0.38, "HSE06-D3(BJ)": 0.36, "ωB97M-V": 0.32, "spread": "0.07 eV (18%)"}, "vibrations": "calculated", "log10_prefactor_per_second_at_500_C": 12.3}, "log10_rate_of_the_fastest_reaction_per_site_per_second": {"r²SCAN+rVV10": [-6.1, -5.2, -4.5], "rev-vdW-DF2": [-5.6, -4.8, -4.1], "optB88-vdW": [-4.6, -3.9, -3.3], "HSE06-D3(BJ)": [-6.8, -5.8, -5.0], "ωB97M-V": [-7.1, -6.1, -5.3], "spread": [2.5, 2.2, 2.0]}}}, "comparison": {"about": "These are calculated steps on ideal slabs, and no forecast of whether or where a film grows, even where the methods agree. A rule that we built on such steps called 22 of 50 published cases of selective deposition rightly (44%), where always saying “no selectivity” gets 25. What follows comes from the same states as the rates above. The precursor's uptake is how often an empty site gains it for at least a second. Where the bound molecule stays that long, every collision is assumed to count, less any that a calculated saddle before that state turns back. Otherwise it's the collisions times the chance of its likeliest reaction that leaves its central atom there. It has a range where a product can fall back or carry that atom off, or where the whole molecule, if it ignored its neighbours, would fill most sites but leaves within a second, as the further step that uses that state up takes a second or no time. Where r²SCAN+rVV10 has a by-product leave within that second, its calculated exit is the further step, and gives no range.", "log10_of_the_precursor's_uptake_on_H-terminated Si(110)_over_that_on_SiO₂": {"r²SCAN+rVV10": [-6.2, -5.3, -4.6], "rev-vdW-DF2": [-5.0, -4.3, -3.7], "optB88-vdW": [-5.6, -4.8, -4.2], "HSE06-D3(BJ)": ["-5.6 to -4.3", "-4.8 to -3.8", -4.2], "spread": [1.9, 1.5, 0.9]}, "at_500_C": "By r²SCAN+rVV10, on H-terminated Si(110) the precursor is taken up by reacting (Si–H* + PCl₃ → Si–PCl₂* + HCl), at under 10^-10 s⁻¹. On H-terminated Si(110) every H is taken to stay, but some may leave as H₂ at this temperature, and the uptake at the freed atoms, which is left out, could be far faster and so overturn any lead of the other face's. On SiO₂ the precursor is taken up by reacting (O–H* + PCl₃ → O–PCl₂* + HCl), at about 10^-5 s⁻¹. Its calculated uptake is at least tenfold faster on SiO₂ by all 4 methods. It's under 10^-4 s⁻¹ on both by r²SCAN+rVV10, rev-vdW-DF2 and HSE06-D3(BJ)."}, "run_times": {"about": "Measured hours of all the calculations that this pair draws on, most of which other records share. A card is a GPU.", "programs": ["dft", "dft", "PET-MAD-S 1.6.0", "simple-dftd3 1.7"], "r²SCAN+rVV10": {"core_hours": 73.17}, "rev-vdW-DF2": {"core_hours": 7.93}, "optB88-vdW": {"core_hours": 6.87}, "HSE06-D3(BJ)": {"core_hours": 37.73}, "ωB97M-V": {"core_hours": 105.76, "card_hours": 0.01}, "searches, and other runs": {"core_hours": 70.58, "card_hours": 0.11}}}